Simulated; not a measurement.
{"formula": "La2Pd5P2", "space_group": "P4/mmm", "property": "electric field gradients and quadrupole couplings", "method": {"name": "r²SCAN", "program": "dft", "known_error": "In our tests on 74 crystals, 83 quadrupole couplings of various elements lay typically 10% from the measured ones, and within 25% four times in five, though small ones can be far off."}, "notes": ["The gradients are for atoms at rest. Vzz is the tensor's principal value of largest size. A coupling is the size of eQVzz/h, for the isotope's tabulated quadrupole moment Q (Stone, IAEA, INDC(NDS)-0833, 2021). A site's number counts its element's sites in the structure's order."], "caution": "Some of these results are doubtful; see the notes after them.", "structure": {"cell": {"a": 4.245, "c": 9.071}, "sites": [["La", "1a", 0, 0, 0], ["La", "1b", 0, 0, 0.5], ["Pd", "1c", 0.5, 0.5, 0], ["Pd", "4i", 0, 0.5, 0.236], ["P", "2h", 0.5, 0.5, 0.3687]], "relaxed_in": "r²SCAN", "starting_structure": "a calculated one from the Alexandria database"}, "values": {"sites": {"La1": {"Vzz_1e21_V_per_m2": 1.15, "asymmetry": 0.0, "Vzz_axis": "along c", "isotope": "139La", "quadrupole_coupling_size_MHz": 5.75, "highest_NQR_line_MHz": 1.23}, "La2": {"Vzz_1e21_V_per_m2": -4.9, "asymmetry": 0.0, "Vzz_axis": "along c", "isotope": "139La", "quadrupole_coupling_size_MHz": 24.4, "highest_NQR_line_MHz": 5.23}, "Pd1": {"Vzz_1e21_V_per_m2": null}, "Pd2": {"Vzz_1e21_V_per_m2": null}, "P": {"Vzz_1e21_V_per_m2": 8.46, "asymmetry": 0.0}}}, "ground_state": {"method": "r²SCAN", "program": "dft", "energy_above_hull_meV_per_atom": 97, "magnetic_order": "none"}, "notes_on_the_results": {"notes": ["In 10²¹ V/m², Vzz comes out as −8.53 (asymmetry 0.00) at Pd1 and −6.77 (asymmetry 0.27) at Pd2. That isn't given as a value, since it's what is left of large parts that cancel, on which our codes have disagreed.", "At La1, a coarser mesh of k-points changes the gradient by 8%.", "At P, a coarser mesh of k-points may change the gradient by up to a quarter, or by 0.04 × 10²¹ V/m² where it is small."]}, "run_times": {"this_property": ["r²SCAN single point with electric field gradients (9 atoms, 2,352 k-points): 13 s on 16 vCPUs (AMD EPYC).", "r²SCAN single point with electric field gradients (9 atoms, 1,152 k-points): 30 s on 4 vCPUs (AMD EPYC).", "Together these used 5.5 vCPU-minutes."]}}